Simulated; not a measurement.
{"formula": "RbGd2Ag3Te5", "space_group": "Cmcm", "property": "Mössbauer parameters", "of": {"nucleus": "155Gd"}, "method": {"name": "r²SCAN+rVV10", "program": "dft", "known_error": "In our tests its isomer shifts missed 17 measured ones by 0.02 mm/s on average, of a range of 0.7."}, "notes": ["The parameters are for atoms at rest. Velocities are for the γ ray of 86.5 keV. The coupling is eQVzz, for the ground level's tabulated quadrupole moment Q of +1270 mb (Stone, IAEA, INDC(NDS)-0833, 2021).", "The isomer shift is against a source in SmPd₃, from the density at the nucleus by a straight line that is fitted to the measured shifts of 17 sites. Thirteen of those sites are in closely related silicides, and none is in an oxide. In our tests on three metals, Vzz was 0.4 to 1.6 times the measured one.", "Spin–orbit coupling is left out, which can move the gradients at and beside Gd and Te. In our tests it moved some heavy elements' by next to nothing, and Bi's in Bi₂Se₃ by over half.", "The gradients are those of the magnetic state, whose order, uneven filling of the orbitals or slight distortion can give a site a gradient or an asymmetry that the structure's symmetry forbids.", "The remaining notes are on the crystal's structure and ground state.", "Without spin–orbit coupling, a narrow gap in r²SCAN+rVV10 of a compound of Sb, Te, Hg or Tl can be too wide as well as too narrow.", "With spin–orbit coupling a gap in r²SCAN+rVV10 is usually too narrow, so it needn't be nearer the real one than the gap without.", "r²SCAN+rVV10 can choose the wrong magnetic order, or give one to a crystal that really has none."], "caution": "The crystal's structure or ground state is in some doubt; see the notes after the results.", "values": {"sites": {"Gd": {"isomer_shift_mm_per_s": 0.58, "quadrupole_coupling_mm_per_s": -2.39, "Vzz_1e21_V_per_m2": -5.42, "asymmetry": 0.4, "Vzz_axis": "towards a neighbouring Te"}}}, "structure": {"cell": {"a": 4.552, "b": 15.953, "c": 18.432}, "sites": [["Rb", "4c", 0, 0.0567, 0.25], ["Ag", "4c", 0, 0.3351, 0.25], ["Ag", "8f", 0, 0.4152, 0.528], ["Gd", "8f", 0, 0.1913, 0.5948], ["Te", "4c", 0, 0.7368, 0.25], ["Te", "8f", 0, 0.1734, 0.0728], ["Te", "8f", 0, 0.44, 0.1236]], "relaxed_in": "r²SCAN+rVV10", "starting_structure": "a measured one from the Crystallography Open Database"}, "ground_state": {"method": "r²SCAN+rVV10", "program": "dft", "energy_above_hull_meV_per_atom": 0, "magnetic_order": "antiferromagnetic"}, "notes_on_the_results": {"notes": ["No hyperfine field is given, since in our tests at Eu and Gd its contact part was 3 to 8 times the whole measured field.", "The remaining notes are on the crystal's structure and ground state.", "The ground state's band edges weren't searched for again with spin–orbit coupling, so its gap with that may be too wide."]}, "run_times": {"this_property": ["r²SCAN+rVV10 single point with electric field gradients (44 atoms, 48 k-points, spin-polarised): 9.6 min on 16 vCPUs (AMD EPYC)."]}}